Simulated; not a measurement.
{"formula": "K3Pb2US6", "space_group": "C2/m", "property": "refractive index and optical absorption", "method": {"name": "r²SCAN+rVV10 by independent particles, moved to HSE06's gap, without excitons, local fields, phonons or spin–orbit coupling", "program": "dft", "known_error": "We have no test on magnets, and in our tests on 54 other crystals with direct gaps over 1.2 eV, it missed the refractive index measured below the gap by 3% on average."}, "notes": ["In a magnet one shift for all transitions is crude, and those within an ion's own shell, which colour many such crystals, are missing. With Pb and uranium, spin–orbit coupling could lower the edge by anything from almost nothing to about 1.2 eV, and no value from this spectrum is corrected for that. If p, d or f levels of Pb and uranium form a band edge, spin–orbit coupling mixes them, which can brighten a weak or forbidden transition, though not one that parity forbids, and can shrink the spread between polarisations. r²SCAN+rVV10 misplaces the f levels of uranium, so the transitions from or to them are unreliable.", "Spin–orbit coupling, which is left out, splits a partly filled f shell, and may change the gap and this spectrum markedly.", "The onsets share the error of HSE06's gap. We have no test on such magnets, and in our tests on four magnetic dioxides of actinides HSE06 missed the measured gap by 0.3 eV on average.", "Coordinates of k are in the reciprocal axes of the conventional cell.", "The remaining notes are on the crystal's structure and ground state.", "A partly filled 5f shell has several states in r²SCAN, and a calculation can end in one that is up to 0.1 eV per atom above the lowest, with another gap and another ranking of the magnetic orders.", "The ground state's moments on uranium are the spins alone, without the orbital moments that spin–orbit coupling brings. The real moments on uranium, and their order, may be quite different, or they may vanish.", "r²SCAN puts the filled 5f levels of uranium too high and the empty ones too low, so the real gap may be much wider than r²SCAN's.", "With spin–orbit coupling a gap in r²SCAN+rVV10 is usually too narrow, so it needn't be nearer the real one than the gap without.", "r²SCAN+rVV10 can choose the wrong magnetic order, or give one to a crystal that really has none."], "caution": "The crystal's structure or ground state is in some doubt; see the notes after the results.", "structure": {"cell": {"a": 7.284, "b": 12.583, "c": 7.541, "beta": 108.76}, "sites": [["K", "2a", 0, 0, 0], ["K", "4g", 0, 0.3242, 0], ["Pb", "4h", 0, 0.1654, 0.5], ["U", "2d", 0, 0.5, 0.5], ["S", "4i", 0.2715, 0, 0.7108], ["S", "8j", 0.2201, 0.3493, 0.7091]], "relaxed_in": "r²SCAN+rVV10", "starting_structure": "a calculated one from the Alexandria database"}, "values": {"refractive_index_at_long_wavelengths": 2.41, "electronic_permittivity": 5.79, "refractive_index_at_589_nm": 2.59, "refractive_index_at_589_nm_by_polarisation": {"perpendicular to the ab plane": 2.37, "along b": 2.69, "along a": 2.7}, "birefringence_at_long_wavelengths": 0.239, "birefringence_at_589_nm": 0.334, "abbe_number": null, "onset_of_direct_absorption_at_1_per_μm_eV": 2.64, "onset_above_band_gap_eV": 0.4, "onset_of_direct_absorption_at_10_per_μm_eV": 3.13, "direct_absorption_at_589_nm_per_μm": 0, "efficiency_of_an_ideal_solar_cell_0.5_μm_thick_by_direct_absorption_percent": 9.0}, "ground_state": {"method": "r²SCAN+rVV10", "program": "dft", "energy_above_hull_meV_per_atom": 0, "magnetic_order": "ferromagnetic", "kind_of_order_is_decided_in_this_method": false}, "notes_on_the_results": {"notes": ["Every transition is moved up by 0.76 eV, which makes the least direct gap 2.25 eV, as in HSE06. That is also its band gap.", "The transition across r²SCAN+rVV10's least direct gap, at the zone-boundary point k = (0, 0, 0.5), is forbidden or nearly so: its Kane energy 2|p|²/m is under 0.01 eV. The first transition at that point whose mean Kane energy is 1 eV or more lies 2.07 eV higher.", "Direct absorption that is under 1 per μm, but can still matter in a thick piece, begins at the least direct gap of 2.25 eV.", "Some polarisation reaches 1 per μm at 2.62 eV, and at 3.00 eV all of them do, a spread of 0.38 eV. The first polarisation lies along b and the last perpendicular to the ab plane, 90° apart.", "Up to 9 eV, the mean ε₂, smoothed by 0.1 eV, has peaks of 4.1 at 3.6 eV and 12 at 5.2 eV.", "The mean index rises by 0.2043 from 656 to 486 nm, for an Abbe number of 7.8, which doesn't count, since the crystal absorbs at or near those wavelengths.", "Sunlight (AM1.5G) offers 9.8 mA/cm² above the band gap of 2.25 eV, of which a film 500 nm thick on a mirror, with no reflection at its front, absorbs 5.1. With only the radiative loss of a perfect absorber with that gap, a film's efficiency would be 9.0%.", "The remaining notes are on the crystal's structure and ground state.", "The magnetic order is undecided, since the lowest states are too close to rank with confidence. The spins lie 7.3 Å or more apart and hardly couple, so they would be paramagnetic at all but the lowest temperatures.", "The gap depends on the order: in r²SCAN+rVV10 and on the same k-points, another state, with opposed spins and no net moment, has a gap that is 0.08 eV wider."]}, "run_times": {"this_property": ["HSE06 single point with band energies, 2 runs (12 atoms, 3×3×3 k-mesh, bands at 9 k-points, spin-polarised): 5.6 to 6.8 min each on 16 vCPUs (AMD EPYC).", "PBEsol+U single point, 2 runs (12 atoms, 8 k-points, spin-polarised): 11 to 22 s each on 4 vCPUs (AMD EPYC).", "PBEsol+U search for the lowest filling of the orbitals (12 atoms, 8 k-points, spin-polarised, light settings): 1.7 min on 4 vCPUs (AMD EPYC).", "r²SCAN+rVV10 single point with independent-particle optics, 2 runs (12 atoms, 180 k-points, spin-polarised): 60 s (1 k-point for the optics, 31 empty bands) and 7.3 min (71 empty bands, k·p interpolation between the k-points) on 16 vCPUs (AMD EPYC).", "Together these used 5.7 vCPU-hours."]}}